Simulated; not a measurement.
{"formula": "Ca4Pu3ZrN8", "space_group": "R-3m", "property": "electric field gradients and quadrupole couplings", "method": {"name": "r²SCAN", "program": "dft", "known_error": "In our tests on 74 crystals, none a known magnet or with a U, 83 quadrupole couplings lay typically 10% from the measured ones, but small ones can be far off, and in four salts with nearly degenerate d orbitals Fe's Mössbauer splittings were mostly 1.6 to 3 times too large."}, "notes": ["The gradients are for atoms at rest. Vzz is the tensor's principal value of largest size. A coupling is the size of eQVzz/h, for the isotope's tabulated quadrupole moment Q (Stone, IAEA, INDC(NDS)-0833, 2021). A site's number counts its element's sites in the structure's order.", "Spin–orbit coupling is left out, which can move the gradients at and beside Pu. In our tests it moved some heavy elements' by next to nothing, and Bi's in Bi₂Se₃ by over half.", "The gradients are those of the magnetic state, whose order, uneven filling of the orbitals or slight distortion can give a site a gradient or an asymmetry that the structure's symmetry forbids. Where it makes a site's atoms differ, the largest is given. An NQR line leaves out the hyperfine field of that order, which would split it.", "The remaining notes are on the crystal's structure and ground state.", "A partly filled 5f shell has several states in r²SCAN, and a calculation can end in one that is up to 0.1 eV per atom above the lowest, with another gap and another ranking of the magnetic orders.", "r²SCAN puts the filled 5f levels of plutonium too high and the empty ones too low, so the real gap may be much wider than r²SCAN's. Spin–orbit coupling, which is left out, splits the 5f bands of plutonium, and may change the band gap markedly.", "r²SCAN can choose the wrong magnetic order, or give one to a crystal that really has none."], "caution": "Some of these results are doubtful; see the notes after them.", "structure": {"cell": {"a": 6.909, "c": 16.977}, "sites": [["Ca", "3a", 0, 0, 0], ["Ca", "9e", 0.5, 0, 0], ["Pu", "9d", 0.5, 0, 0.5], ["Zr", "3b", 0, 0, 0.5], ["N", "6c", 0, 0, 0.2397], ["N", "18h", 0.1623, 0.8377, 0.5726]], "relaxed_in": "r²SCAN", "starting_structure": "a calculated one from the Alexandria database"}, "values": {"sites": {"Ca1": {"Vzz_1e21_V_per_m2": -0.98, "asymmetry": 0.0, "isotope": "43Ca", "quadrupole_coupling_size_MHz": 0.964, "highest_NQR_line_MHz": 0.206}, "Ca2": {"Vzz_1e21_V_per_m2": -1.79, "asymmetry": 0.11, "isotope": "43Ca", "quadrupole_coupling_size_MHz": 1.76, "highest_NQR_line_MHz": 0.377}, "Pu": {"Vzz_1e21_V_per_m2": null}, "Zr": {"Vzz_1e21_V_per_m2": 3.11, "asymmetry": 0.0, "isotope": "91Zr", "quadrupole_coupling_size_MHz": 13.2, "highest_NQR_line_MHz": 3.97}, "N1": {"Vzz_1e21_V_per_m2": 0.64, "asymmetry": 0.0, "Vzz_axis": "along c", "isotope": "14N", "quadrupole_coupling_size_MHz": 0.315, "highest_NQR_line_MHz": 0.236}, "N2": {"Vzz_1e21_V_per_m2": 0.57, "asymmetry": 0.85, "Vzz_axis": "at 20° to its shortest bond (to Zr)", "isotope": "14N", "quadrupole_coupling_size_MHz": 0.283, "highest_NQR_line_MHz": 0.273}}}, "ground_state": {"method": "r²SCAN", "program": "dft", "energy_above_hull_meV_per_atom": null, "magnetic_order": "ferromagnetic"}, "notes_on_the_results": {"notes": ["In 10²¹ V/m², Vzz comes out as +41.6 (asymmetry 0.48) at Pu. That isn't given as a value, since the f shell may be partly filled, and this calculation can't be relied on for which of its orbitals are filled.", "By Löwdin's projections, N1's p orbital along the axis of Vzz holds 1.36 electrons, and the two across it 1.37 each on average; N2's p orbital along the axis of Vzz holds 1.39 electrons, and the two across it 1.39 each on average. These counts move charge from anions to cations, so they compare only between sites with like neighbours, and to about 0.03 electron. In our tests an imbalance of under 0.2 electron followed the gradient poorly.", "Where the asymmetry is near 1, Vzz's sign and axis say little.", "The remaining notes are on the crystal's structure and ground state.", "The ground state's moments on plutonium are the spins alone, without the orbital moments that spin–orbit coupling brings. The real moments on plutonium, and their order, may be quite different, or they may vanish.", "An order of the f orbitals shifts atoms by up to 0.02 Å, which is averaged out in the structure that is given.", "The f electrons can settle in several states here, and a plain start needn't reach the lowest. So after a first relaxation and search of the magnetic orders, the DFT code searched for it, on coarse settings and with no symmetry imposed. The r²SCAN structure and order were then found again, starting from that search's orbitals, which may have less symmetry than the structure that is given. A lower state may still exist, as in a larger cell. The crystal isn't compared with competing phases, since their orbitals weren't searched in that way. The ground state wasn't run with spin–orbit coupling, since such a run can't be started from chosen orbitals here."]}, "run_times": {"this_property": ["r²SCAN single point with electric field gradients (16 atoms, 6×6×6 k-mesh, spin-polarised): 4.9 min on 4 vCPUs (Intel Xeon).", "r²SCAN single point (16 atoms, 6×6×6 k-mesh, spin-polarised): 2.8 min on 4 vCPUs (Intel Xeon).", "Together these used 31 vCPU-minutes."]}}